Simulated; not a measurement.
{"guest": "N", "face": "NiSi(010)", "about": "N on the face and between the atoms under it. That bears on whether it gathers at the face of a growing film of NiSi, or is buried in it. The face was cut from the crystal with a = 5.16, b = 3.36, c = 5.60 Å, with Ni and Si outermost.", "coverage": "6 N atoms in the cell, or 10.4 on each nm². One goes under the face while the others stay on their sites.", "method": "Plane-wave PAW DFT in VASP 6.6.1, with its usual datasets at 450 eV. rev-vdW-DF2 made the structures, from the proposals of the learned potential PET-MAD. RPBE, BEEF-vdW and r²SCAN+rVV10 are single points on those, with all lengths scaled to each one's own lattice. The face is an ideal one, in a small cell with no other defect, and energies are electronic unless they say otherwise. The slab is Ni28Si28, 10.0 Å thick with its lowest 16 atoms held, in a cell of 0.58 nm² by 23.6 Å. Its k-mesh is 3×3 for structures and 5×5 for energies, which are extrapolated from a Gaussian smearing of 0.2 eV, and have a dipole correction. The slab's runs have no spin, and each state was tested for a magnet from one start in rev-vdW-DF2. Against rev-vdW-DF2's, lengths are +1.0% in RPBE, +0.5% in BEEF-vdW, -0.8% in r²SCAN+rVV10. A depth is measured from the surface that a ball of radius 4 Å traces as it rolls over the film's nuclei. An atom is on the face where that is negative, shallow down to 2.15 Å, and deep from there to 4.3 Å.", "search": "PET-MAD relaxed 64 layers on the lone atom's sites, and DFT 3 of them. The layer is the lowest whose atoms all stay apart and on the face. It was then lowered by 2 moves of a single atom each to a better site on the face. The atom that goes under is PET-MAD's most weakly bound, among those whose removal moves no other by over 0.9 Å, if there are any. PET-MAD relaxed 480 starts of that atom, on the face and under it, and found 79 minima that leave the other atoms on their sites. DFT relaxed the lowest few of each zone. A zone's state is the lowest that ended there. Any structure in which whole planes of the film had slid was set aside, even if lower, since these values are for the unfaulted film. PET-MAD then tried 96 bands between near minima, and 48 pushes of the atom. A top is the highest saddle that DFT converged on the lowest route that was found between two states, and was followed down on both sides. A route may begin at any site on the face whose depth is less than −0.8 Å, since moves along the face are taken to be easier. A lower state or route may exist, and a hop this near the face needn't have the bulk's barrier. Last, as a test, each buried state with a film atom over 0.6 Å off its clean site was shaken at random, by about 0.08 Å an atom, and relaxed again. One such shake can miss an unstable state.", "known_errors": ["Our check against measurements, mostly quoted ones, had only lone atoms in pure metals, with no halogen and only two on a lattice site. It added the interstitials' zero-point energies. For the deepest H's energy against the enthalpy of solution in the bulk, in 14 cases (H), rev-vdW-DF2 was off by a mean 0.11 eV (24% of their mean size), and by 21% in the changes between them, which met our mark. The first figure is 42% in RPBE, 52% in BEEF-vdW and 23% in r²SCAN+rVV10. For the face's state against the deepest, beside the enthalpy of segregation, in 15 cases (C, S, Si and H), rev-vdW-DF2 was off by a mean 0.29 eV (23% of their mean size), and by 56% in the changes between them, which missed our mark. The first figure is 25% in RPBE, 25% in BEEF-vdW and 30% in r²SCAN+rVV10. Those on a lattice site were off by 0.70 eV (50%) and 0.75 eV (79%), against measurements that we had marked beforehand as weak.", "For the barriers against measured ones, most of which are of diffusion in the bulk and were set beside the inner hop's, in 15 cases (C, H, N and O), rev-vdW-DF2 was off by a mean 0.24 eV (18% of their mean size), and by 34% in the changes between them, which missed our mark. The first figure is 17% in RPBE, 19% in BEEF-vdW and 19% in r²SCAN+rVV10.", "In random samples, the differences between a case's states and tops moved by a mean 0.01 eV (1% of their mean size) and at most 0.10 eV, in 174 cases, with two more k-points each way in rev-vdW-DF2. Lone atoms' formation energies then moved by a mean 0.01 eV (1% of their mean size) and at most 0.14 eV, in 171 cases. The Bader charges' grid wasn't tested.", "Our DFT code, a second code with its own datasets, differed on the energies between states and tops by a mean 0.02 eV (1% of their mean size) and at most 0.14 eV, in 122 cases, and in r²SCAN+rVV10 by a mean 0.02 eV (1% of their mean size) and at most 0.15 eV, in 122 cases. It didn't repeat the formation energies.", "On lattice sites, a larger slab moved those differences in rev-vdW-DF2 by a mean 0.11 eV (13% of their mean size) and at most 0.53 eV, in 18 cases, and the formation energies by a mean 0.09 eV (5% of their mean size) and at most 0.59 eV, in 20 cases.", "Between the atoms, a larger slab moved those differences in rev-vdW-DF2 by a mean 0.08 eV (4% of their mean size) and at most 0.37 eV, in 9 cases, and the formation energies by a mean 0.05 eV (4% of their mean size) and at most 0.20 eV, in 9 cases.", "With three times the starts, on the same potential, 1 of 119 states and 1 of 15 tops were new or over 0.05 eV lower."], "states": {"on the face": {"mean_formation_energy_eV": {"from": "NH3 less 3/2 H2, in the gas", "rev-vdW-DF2": 0.21, "RPBE": 0.61, "BEEF-vdW": 0.3, "r²SCAN+rVV10": 0.18, "range": "0.43 eV, 132% of their mean size", "signs": "agree"}, "in_rev-vdW-DF2": {"depth_Å": -0.13, "height_over_the_clean_face's_outermost_atoms_Å": 0.01, "nearest_neighbours_Å": {"Si": [1.74, 1.78], "Ni": [1.83, 2.02]}, "nearest_other_guest_Å": 2.87, "bader_charge_e": -1.82, "largest_move_of_a_film_atom_Å": 0.82, "strain_energy_of_the_film_without_its_guests_on_the_structures_mesh_eV": 3.78, "wavenumbers_cm-1": "407 626 765", "it_and_its_neighbours_Å": "N 0.00 0.00 0.01; Si -1.66 0.43 0.34; Si 0.18 0.46 -1.70; Ni 0.99 -1.49 0.38; Ni 1.81 0.88 0.17; N -2.66 -0.77 0.99; N 2.57 -2.31 1.01; N -1.87 2.03 0.90; N 1.00 2.63 0.58; N -0.39 -2.85 0.13"}}, "shallow": {"energy_over_that_on_the_face_eV": {"rev-vdW-DF2": 0.65, "RPBE": 0.97, "BEEF-vdW": 0.83, "r²SCAN+rVV10": 0.81, "range": "0.32 eV, 39% of their mean size", "signs": "agree"}, "in_rev-vdW-DF2": {"depth_Å": 1.65, "height_over_the_clean_face's_outermost_atoms_Å": -1.66, "nearest_neighbours_Å": {"Si": [1.82, 1.84, 1.86], "Ni": [2.0]}, "nearest_other_guest_Å": 2.56, "bader_charge_e": -1.98, "largest_move_of_a_film_atom_Å": 1.31, "strain_energy_of_the_film_without_its_guests_on_the_structures_mesh_eV": 4.62, "wavenumbers_cm-1": "403 549 672", "it_and_its_neighbours_Å": "N 0.00 0.00 -1.66; Si -0.90 -0.43 -3.19; Si -0.53 1.75 -1.53; Si -0.35 -0.19 0.15; Ni 1.92 -0.49 -1.39; N -3.19 3.37 0.73; N 1.76 2.27 0.50; N -1.52 -1.45 0.37; N 1.26 -0.51 0.77; N -0.98 1.45 0.20"}}, "deep": {"energy_over_that_on_the_face_eV": {"rev-vdW-DF2": 1.36, "RPBE": 1.65, "BEEF-vdW": 1.62, "r²SCAN+rVV10": 1.54, "range": "0.29 eV, 19% of their mean size", "signs": "agree"}, "in_rev-vdW-DF2": {"depth_Å": 3.27, "height_over_the_clean_face's_outermost_atoms_Å": -3.13, "nearest_neighbours_Å": {"Si": [1.75, 1.87], "Ni": [1.89, 1.93, 2.03]}, "nearest_other_guest_Å": 3.89, "bader_charge_e": -1.78, "largest_move_of_a_film_atom_Å": 1.11, "strain_energy_of_the_film_without_its_guests_on_the_structures_mesh_eV": 4.3, "wavenumbers_cm-1": "505 557 662", "it_and_its_neighbours_Å": "N 0.00 0.00 -3.13; Si 1.33 1.14 -3.18; Si -1.86 0.13 -3.20; Ni -0.26 0.17 -1.26; Ni 1.17 -1.54 -3.16; Ni -0.38 0.07 -5.12; N -0.06 0.23 0.76; N -2.66 -0.87 0.58; N 1.03 2.94 0.74; N -3.16 -3.64 0.93; N 2.23 -1.78 0.17"}}}, "barriers": {"rates": "By transition-state theory for one atom, at kT/h over the highest in free energy of the top and the two states, with no tunnelling or count of equivalent paths. Only that atom vibrates, harmonically and as in rev-vdW-DF2, with modes under 50 cm⁻¹ raised to that. At a top it has the two modes across its own motion.", "°C": [200, 300, 400], "from the face to the shallow state": {"route": "PET-MAD's route has 5 saddles, of which DFT tried the highest 4. DFT tried the tops of 3 routes.", "inward": {"barrier_eV": {"rev-vdW-DF2": 1.47, "RPBE": 1.54, "BEEF-vdW": 1.47, "r²SCAN+rVV10": 1.72, "range": "0.25 eV, 16% of their mean size"}, "rev-vdW-DF2_zero_point_change_to_the_top_eV": -0.02, "rev-vdW-DF2_prefactor_at_300_°C_per_s": "7.6e+12", "log10_rate_constant_per_s": {"rev-vdW-DF2": [-2.5, 0.2, 2.1], "RPBE": [-3.4, -0.5, 1.5], "BEEF-vdW": [-2.6, 0.1, 2.1], "r²SCAN+rVV10": [-5.2, -2.0, 0.2], "range": [2.7, 2.2, 1.9]}}, "outward": {"barrier_eV": {"rev-vdW-DF2": 0.82, "RPBE": 0.57, "BEEF-vdW": 0.64, "r²SCAN+rVV10": 0.91, "range": "0.34 eV, 46% of their mean size"}, "rev-vdW-DF2_zero_point_change_to_the_top_eV": -0.01, "rev-vdW-DF2_prefactor_at_300_°C_per_s": "6.8e+12", "log10_rate_constant_per_s": {"rev-vdW-DF2": [4.2, 5.8, 6.8], "RPBE": [6.9, 7.9, 8.7], "BEEF-vdW": [6.1, 7.3, 8.1], "r²SCAN+rVV10": [3.3, 5.0, 6.2], "range": [3.6, 2.9, 2.5]}}, "top_in_rev-vdW-DF2": {"depth_Å": 1.02, "height_over_the_clean_face's_outermost_atoms_Å": -0.96, "nearest_neighbours_Å": {"Si": [1.73, 1.79, 2.17], "Ni": [1.87]}, "nearest_other_guest_Å": 2.53, "bader_charge_e": -1.91, "largest_move_of_a_film_atom_Å": 1.83, "strain_energy_of_the_film_without_its_guests_on_the_structures_mesh_eV": 5.16, "wavenumbers_cm-1": "615 812", "it_and_its_neighbours_Å": "N 0.00 0.00 -0.96; Si 1.22 -1.17 -1.31; Si -0.10 1.12 0.43; Ni -1.63 -0.09 -1.88; Si -1.04 -1.32 0.42; N -2.35 -2.42 0.66; N 2.03 3.92 0.72; N -1.46 0.27 1.08; N 1.48 1.09 1.13; N -0.49 2.73 -0.11"}, "minima_on_its_two_sides_in_rev-vdW-DF2": {"outer": {"is": "with one of the film's atoms moved by over 1.5 Å", "depth_Å": 0.97, "eV_against_the_top_on_the_structures_mesh": -0.11}, "inner": {"is": "with one of the film's atoms moved by over 1.5 Å", "depth_Å": 1.51, "eV_against_the_top_on_the_structures_mesh": -0.91}}}, "from the shallow state to the deep state": {"route": "PET-MAD's route has 16 saddles, of which DFT tried the highest 4. DFT tried the tops of 2 routes.", "inward": {"no_single_barrier_or_rate": "In rev-vdW-DF2 on the structures' mesh, the route passes a minimum 0.64 eV under this state, at a depth of -0.1 Å, from which it has to climb 2.21 eV. That minimum would hold the atom, and the top's height wouldn't give the time that this way takes.", "top_over_this_state_eV": {"rev-vdW-DF2": 1.57, "RPBE": 1.54, "BEEF-vdW": 1.65, "r²SCAN+rVV10": 1.73, "range": "0.19 eV, 12% of their mean size"}}, "outward": {"no_single_barrier_or_rate": "In rev-vdW-DF2 on the structures' mesh, the route passes a minimum 1.36 eV under this state, at a depth of -0.1 Å, from which it has to climb 1.47 eV. That minimum would hold the atom, and the top's height wouldn't give the time that this way takes.", "top_over_this_state_eV": {"rev-vdW-DF2": 0.86, "RPBE": 0.86, "BEEF-vdW": 0.86, "r²SCAN+rVV10": 1.01, "range": "0.15 eV, 17% of their mean size"}}, "top_in_rev-vdW-DF2": {"depth_Å": 2.75, "height_over_the_clean_face's_outermost_atoms_Å": -2.59, "nearest_neighbours_Å": {"Si": [1.83, 1.96, 2.13], "Ni": [1.85, 2.02]}, "nearest_other_guest_Å": 3.67, "bader_charge_e": -1.75, "largest_move_of_a_film_atom_Å": 1.05, "strain_energy_of_the_film_without_its_guests_on_the_structures_mesh_eV": 4.61, "wavenumbers_cm-1": "509 592", "it_and_its_neighbours_Å": "N 0.00 0.00 -2.59; Si -1.57 0.52 -3.36; Ni 0.29 0.90 -0.99; Si -0.07 -1.72 -1.64; Ni 1.54 -1.01 -3.42; Si 1.55 1.36 -3.15; N 0.27 0.85 0.97; N -2.30 -0.33 0.44; N 1.34 3.55 0.75; N -2.85 -3.07 0.84; N 2.54 -1.21 0.06"}, "minima_on_its_two_sides_in_rev-vdW-DF2": {"outer": {"is": "deep", "depth_Å": 2.36, "eV_against_the_top_on_the_structures_mesh": -0.55}, "inner": {"is": "deep", "depth_Å": 3.28, "eV_against_the_top_on_the_structures_mesh": -0.85}}}}, "doubts": ["Some of these results are doubtful; see the notes after them."], "notes_on_the_results": {"doubts": ["The shallow state has one of the film's atoms 1.3 Å off its site, so its energy includes that rearrangement.", "The shallow state isn't the lowest that was found. A structure with one of the film's atoms moved by over 1.5 Å lies 0.08 eV lower, in rev-vdW-DF2 on the structures' mesh, and such structures weren't sought for themselves.", "The top before the shallow state may be too high, as another route couldn't be settled in DFT. Its proposed saddle didn't converge.", "The top before the shallow state has a minimum on its inner side that lies 0.08 eV under that side's state, so the barrier from there is that much higher.", "The top before the deep state has a whole plane of the film shifted sideways by 0.3 Å, so its energy may depend on the slab's size."]}, "run_times": ["rev-vdW-DF2 single points on a crystal at several volumes in VASP (8 atoms): 1,259 s on 16 vCPUs (AMD EPYC).", "RPBE single points on a crystal at several volumes in VASP (8 atoms): 200 s on 16 vCPUs (AMD EPYC).", "BEEF-vdW single points on a crystal at several volumes in VASP (8 atoms): 592 s on 16 vCPUs (AMD EPYC).", "r²SCAN+rVV10 single points on a crystal at several volumes in VASP (8 atoms): 719 s on 16 vCPUs (AMD EPYC).", "a search with the learned potential PET-MAD, 16 runs (56 to 62 atoms): 21 to 5,298 s each on 16 vCPUs (AMD EPYC, Intel Xeon).", "rev-vdW-DF2 relaxation of a slab in VASP, with the learned potential PET-MAD choosing the steps, 29 runs (56 to 62 atoms): 263 to 971 s each on 16 vCPUs (AMD EPYC, Intel Xeon).", "rev-vdW-DF2 single point on a slab in VASP, with Bader's charges by critic2, 14 runs (56 to 62 atoms): 396 to 827 s each on 16 vCPUs (AMD EPYC, Intel Xeon).", "RPBE, BEEF-vdW and r²SCAN+rVV10 single points on a slab in VASP, 10 runs (56 to 62 atoms): 1,698 to 3,959 s each on 16 vCPUs (AMD EPYC, Intel Xeon).", "rev-vdW-DF2 test for spin in VASP (56 atoms): 1,442 s on 16 vCPUs (AMD EPYC).", "rev-vdW-DF2 test for spin, force constants of a guest, and single point without it in VASP, 10 runs (62 atoms): 1,352 to 2,406 s each on 16 vCPUs (AMD EPYC, Intel Xeon).", "rev-vdW-DF2 search for a saddle in VASP, with the learned potential PET-MAD choosing the steps, 19 runs (62 atoms): 713 to 1,749 s each on 16 vCPUs (AMD EPYC, Intel Xeon).", "rev-vdW-DF2 relaxations from a saddle's two sides in VASP, with the learned potential PET-MAD choosing the steps, 4 runs (62 atoms): 1,685 to 3,879 s each on 16 vCPUs (AMD EPYC, Intel Xeon).", "rev-vdW-DF2 relaxation of a molecule, and its single points in four functionals, in VASP, 2 runs (2 to 4 atoms): 132 to 197 s each on 16 vCPUs (AMD EPYC, Intel Xeon)."]}